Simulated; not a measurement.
{"formula": "Ba2BiSbO6", "space_group": "R-3", "property": "point defect", "of": {"defect": "K on Ba's site"}, "method": {"name": "HSE06 supercell at one k-point, with the atoms held where r²SCAN left them after a search in PBEsol, and corrected for its size", "program": "VASP 6.6.1, with our DFT code for the band gap and the permittivities, and pydefect 0.10.1 for the correction"}, "notes": ["Charges from +1 to −1 were calculated, in a supercell of 60 atoms whose images lie 10.4 Å apart. There, at one mean-value k-point, away from Γ, VASP relaxed eight defect structures with PBEsol, and then, with r²SCAN, the best at each charge that the defect held. A relaxation stops, often at its first step in the second functional, once it is predicted to gain under 4 meV more in the first or 8 meV in the second, and that gain is counted. One that runs out of steps may have up to 50 meV left. The size correction (after Kumagai and Oba) uses a static permittivity of 29 to 35 by axis.", "Only the nearest neighbours are listed, so longer bonds may be left out.", "A shallow level's depth isn't the hybrid's own, since the model takes its mass and permittivity from the study in r²SCAN. In such a compound of Bi, HSE06's gap may be too wide as well as too narrow, and the levels' depths err with it.", "The remaining notes are on the crystal's structure and ground state.", "With spin–orbit coupling a gap in r²SCAN is usually too narrow, so it needn't be nearer the real one than the gap without."], "caution": "Some of these results are doubtful; see the notes after them.", "structure": {"cell": {"a": 6.08, "c": 14.73}, "sites": [["Ba", "6c", 0, 0, 0.251], ["Bi", "3a", 0, 0, 0], ["Sb", "3b", 0, 0, 0.5], ["O", "18f", 0.027, 0.4679, 0.2448]], "relaxed_in": "r²SCAN", "starting_structure": "a measured one from the Crystallography Open Database"}, "values": {"host_band_gap_eV": 2.87, "stable_charges": [0, -1], "transition_levels": [{"charges": "0/-1", "above_valence_band_eV": 0.01, "below_conduction_band_eV": 2.85, "kind": "shallow acceptor"}]}, "ground_state": {"method": "r²SCAN", "program": "our DFT code", "energy_above_hull_meV_per_atom": 0, "magnetic_order": "none"}, "notes_on_the_results": {"notes": ["VASP then ran HSE06 on two of the defect's structures and on the perfect cell, with the atoms held. Those are the states that were stable in r²SCAN or might become so, and the hybrid hasn't tested any other charge. The valence-band top is the perfect cell's highest level, moved by r²SCAN's step from its k-point to the true top, and the gap of 2.9 eV is HSE06's by our DFT code. These values leave out spin–orbit coupling, which narrows the ground state's gap by 0.27 eV.", "As the Fermi level rises through the gap, the defect's charge goes from 0 to −1. (0/−1) is shallow: no deeper state of its hole was found, and a hydrogen-like model with a calculated band mass of 0.77 free-electron masses binds it by roughly 0.011 eV. No positive state was found to be stable in the gap.", "Counting from the valence-band top, the study from r²SCAN's energies, in the same gap, has (0/−1) shallow, about 0.011 eV from the valence-band top by a hydrogen-like model.", "At a charge of −1, it has 12 O at 2.86 to 3.33 Å, where Ba had 12 O at 2.77 to 3.32 Å.", "In HSE06 some of the charge is in a band at a charge of 0, so that state is left out.", "These further numbers aren't settled. A state at a charge of 0 isn't counted, since some of the charge is in a band. If it is counted, then by HSE06's own states, at 0 and −1, (0/−1) lies 0.24 eV above the valence-band top. The energy of so spread a hole depends on the cell. At its one k-point, the perfect crystal's highest filled level lies 0.04 eV below the valence-band top, and the hole gains up to 0.14 eV by exchange with itself.", "The remaining notes are on the crystal's structure and ground state.", "Without spin–orbit coupling, a wide gap in r²SCAN of an oxide of Bi is typically within about 10% of the measured edge of absorption."], "on_the_method": {"known_error": "Only two deep acceptors' levels were checked, which were 0.06 and 0.13 eV deeper than measured."}}, "run_times": {"this_property": ["Our DFT code, r²SCAN single point (10 atoms, 4×4×4 k-mesh): 6 s on 4 vCPUs (AMD EPYC).", "Our DFT code, HSE06 single point with band energies (10 atoms, 4×4×4 k-mesh, bands at 2 k-points): 34 s on 16 vCPUs (AMD EPYC).", "Our DFT code, r²SCAN single point with band energies (10 atoms, 5×5×5 k-mesh, bands at 4 k-points): 9 s on 4 vCPUs (AMD EPYC).", "Our DFT code, r²SCAN DFPT Γ-point phonons, permittivity and Born charges with their ground state (10 atoms, 4×4×4 k-mesh, further k-points of its own for the field's response): 26 s on 16 vCPUs (AMD EPYC).", "pydefect, finite-size charge corrections, 11 runs: 2 s each on 4 vCPUs (AMD EPYC), summing to 22 s.", "Its runs, timed or not, include those on the perfect crystal, and the semilocal search for the defect's structures."]}}